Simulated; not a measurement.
{"formula": "Ba2ScMg3Sn4", "space_group": "P-4m2", "property": "Bader charges", "method": {"name": "r²SCAN, with Bader's analysis of the density", "program": "our DFT code", "known_error": "In our tests on over 100 crystals, our DFT code's and VASP's mean charges of an element differed by 0.01 e in the median, and by about 0.3 e at most, in perchlorates, where our DFT code's match a calculation with all the electrons."}, "notes": ["Sites are numbered by element in the order of the structure's list, and are given only where an element's atoms differ by 0.05 e or more.", "A Bader charge is not an oxidation state: in a salt it's usually smaller, and in an alloy it also counts how the atoms share the space.", "Our own script averages the atoms' charges, and gives any maximum of the density on a bond between two like atoms of a non-metal or metalloid to those atoms.", "Electrons between the atoms, as in an electride, count as an atom's unless the density has a maximum there.", "The values leave out spin–orbit coupling."], "values": {"mean_charges_e": {"Ba": 1.24, "Sc": 1.43, "Mg": 1.43, "Sn": -2.05}, "charges_of_unlike_sites_e": {"Sn1": -1.62, "Sn2": -1.6, "Sn3": -2.5}, "mean_basin_volumes_Å3": {"Ba": 30.3, "Sc": 15.2, "Mg": 8.5, "Sn": 49.2}}, "structure": {"cell": {"a": 5.002, "c": 11.906}, "sites": [["Ba", "2g", 0, 0.5, 0.2657], ["Sc", "1a", 0, 0, 0], ["Mg", "1b", 0.5, 0.5, 0], ["Mg", "2g", 0, 0.5, 0.6264], ["Sn", "1c", 0.5, 0.5, 0.5], ["Sn", "1d", 0, 0, 0.5], ["Sn", "2g", 0, 0.5, 0.8675]], "relaxed_in": "r²SCAN", "starting_structure": "a calculated one from the Alexandria database"}, "ground_state": {"method": "r²SCAN", "program": "our DFT code", "energy_above_hull_meV_per_atom": 35, "magnetic_order": "none"}, "run_times": {"this_property": ["Our DFT code, r²SCAN single point with Bader charges (10 atoms, 294 k-points): 37 s on 4 vCPUs (AMD EPYC)."]}}